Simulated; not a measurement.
{"formula": "K2NaHoCl6", "space_group": "P2_1/c", "property": "Bader charges", "method": {"name": "r²SCAN+rVV10, with Bader's analysis of the density", "program": "our DFT code", "known_error": "In our tests on ten compounds of lanthanides with 4f in the core, our DFT code's charge on the lanthanide was 0.03 to 0.08 e higher than VASP's, and no other element's differed by more."}, "notes": ["A Bader charge is not an oxidation state: in a salt it's usually smaller, and in an alloy it also counts how the atoms share the space.", "Our own script averages the atoms' charges, and gives any maximum of the density on a bond between two like atoms of a non-metal or metalloid to those atoms.", "The remaining notes are on the crystal's structure and ground state.", "Ho is calculated as trivalent, with its 4f electrons held in the core, so their moment and levels are left out. Its PAW file is pslibrary's, regenerated with an added f projector that was set by agreement with VASP.", "The gap in r²SCAN+rVV10 is usually too narrow, but the 4f levels that are left out, above all Pr's and Tb's, can really lie inside a wide gap, and make the real one narrower still."], "caution": "The crystal's structure or ground state is in some doubt; see the notes after the results.", "values": {"mean_charges_e": {"K": 0.87, "Na": 0.88, "Ho": 2.12, "Cl": -0.79}, "mean_basin_volumes_Å3": {"K": 21.3, "Na": 8.9, "Ho": 14.4, "Cl": 34.3}}, "structure": {"cell": {"a": 7.079, "b": 7.51, "c": 12.379, "beta": 124.17}, "sites": [["K", "4e", 0.2231, 0.0758, 0.7491], ["Na", "2a", 0, 0, 0], ["Ho", "2d", 0.5, 0, 0.5], ["Cl", "4e", 0.1491, 0.1892, 0.4505], ["Cl", "4e", 0.2649, 0.7059, 0.4488], ["Cl", "4e", 0.3561, 0.0258, 0.255]], "relaxed_in": "r²SCAN+rVV10", "starting_structure": "a calculated one from the Alexandria database"}, "ground_state": {"method": "r²SCAN+rVV10", "program": "our DFT code", "energy_above_hull_meV_per_atom": 9, "magnetic_order_without_4f_moments": "none"}, "notes_on_the_results": {"notes": ["The remaining notes are on the crystal's structure and ground state.", "Learned potentials relaxed some other structures of this formula and put them higher, and DFT didn't calculate them, so one may still be lower."]}, "run_times": {"this_property": ["Our DFT code, r²SCAN+rVV10 single point with Bader charges (20 atoms, 72 k-points): 9 s on 16 vCPUs (AMD EPYC)."]}}